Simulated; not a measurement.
{"formula": "SO2Cl2", "space_group": "Fdd2", "property": "electric field gradients and quadrupole couplings", "method": {"name": "r²SCAN+rVV10", "program": "dft", "known_error": "In our tests on 74 crystals, 83 quadrupole couplings of various elements lay typically 10% from the measured ones, and within 25% four times in five, though small ones can be far off."}, "notes": ["The gradients are for atoms at rest. Vzz is the tensor's principal value of largest size. A coupling is the size of eQVzz/h, for the isotope's tabulated quadrupole moment Q (Stone, IAEA, INDC(NDS)-0833, 2021).", "The remaining notes are on the crystal's structure and ground state.", "In a crystal of molecules, the gap in r²SCAN+rVV10 was typically 35 to 45% narrower than by G₀W₀ in our tests."], "structure": {"cell": {"a": 9.99, "b": 14.542, "c": 5.701}, "sites": [["S", "8a", 0, 0, 0], ["Cl", "16b", 0.1077, 0.206, 0.4736], ["O", "16b", 0.0512, 0.0781, 0.8792]], "relaxed_in": "r²SCAN+rVV10", "starting_structure": "a calculated one from the Materials Project"}, "values": {"sites": {"S": {"Vzz_1e21_V_per_m2": -7.11, "asymmetry": 0.43, "isotope": "33S", "quadrupole_coupling_size_MHz": 11.9, "highest_NQR_line_MHz": 6.15}, "Cl": {"Vzz_1e21_V_per_m2": 37.9, "asymmetry": 0.08, "Vzz_axis": "towards a neighbouring S", "isotope": "35Cl", "quadrupole_coupling_size_MHz": 74.9, "highest_NQR_line_MHz": 37.5}, "O": {"Vzz_1e21_V_per_m2": 11.8, "asymmetry": 0.14, "isotope": "17O", "quadrupole_coupling_size_MHz": 7.31, "highest_NQR_line_MHz": 2.18}}}, "ground_state": {"method": "r²SCAN+rVV10", "program": "dft", "energy_above_hull_meV_per_atom": 0, "magnetic_order": "none"}, "notes_on_the_results": {"notes": ["Among the atoms of Cl, Vzz lies along 4 different directions.", "By Löwdin's projections, Cl's p orbital along the axis of Vzz holds 1.30 electrons, and the two across it 1.94 each on average. These counts move charge from anions to cations, so they compare only between sites with like neighbours, and to about 0.03 electron. In our tests such counts followed large changes of a gradient, but not always those of about 10%."]}, "run_times": {"this_property": ["r²SCAN+rVV10 single point with electric field gradients (10 atoms, 240 k-points): 25 s on 4 vCPUs (AMD EPYC).", "r²SCAN+rVV10 single point (10 atoms, 240 k-points): 33 s on 4 vCPUs (AMD EPYC).", "Together these used 3.9 vCPU-minutes."]}}